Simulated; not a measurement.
{"formula": "BaSrInWO6", "space_group": "C2/c", "property": "orbital make-up of the electronic states", "method": {"name": "r²SCAN+U (U = 3 eV on W), with Löwdin's projections of the states", "program": "our DFT code", "known_error": "In our tests on eleven compounds of Cr to Ni, VASP's U, which acts on other orbitals than our DFT code's, gave the d states 1 to 9 points more of the valence edge, in one made the lowest empty state another band's, and moved the d states' centre up by up to 0.4 eV and the anion's p down by up to 0.6 in the five where those were compared, while another choice of orbitals often changes a share by 10 to 60% of itself."}, "notes": ["Our DFT code projects the states on free atoms' orbitals, made orthogonal by Löwdin's method, and our own script averages over energy, so counts and shares are approximate.", "A shell's centre is the mean energy of the middle 80% of its filled states, over all its element's atoms, and its marks are the means around their 10% and 90% points. Its count includes its share of the bonds, so a formally empty shell has one too.", "What a shell has below the lowest energy that is counted, as in the 2s bands of N, O and F, is left out, so its count can be short.", "Energies are from the valence-band top, and states are counted down to −12 eV, or −17 for Ba 5p and In 5s. A shell may have gaps between its marks, so its centre is a mean and needn't be a level. Weight in a distant band can pull a mark far out, and the centre too.", "The U lowers the filled states of the shell that it acts on and raises the empty ones, so these figures depend on its size.", "The shares of the highest filled and the lowest empty state are means over any states that are degenerate with them. Those within 0.3 eV can differ, since a flatter band nearby can outweigh that state.", "The rest of the states lies in shells that aren't named, such as most elements' outer s, or in no orbital, as between the atoms. Most metals' empty p shells aren't projected on, so their neighbours' counts and shares take in part of that weight.", "The empty d shells of Ba and Sr are projected on for the shares, and not for the counts.", "The d shells of Ba and Sr are wide enough to take in part of the neighbours' states, so their weight in the filled states can be too high.", "These states are calculated without spin–orbit coupling, which would split Ba 5p, In 5p and W 5d.", "The remaining notes are on the crystal's structure and ground state.", "The gap in r²SCAN+U may be too narrow, but a U on Mo or W can also open a gap in a crystal that is really a metal.", "The magnetic orders were compared without spin–orbit coupling, which is strong on W, and can change which is lowest.", "r²SCAN+U can choose the wrong magnetic order, or give one to a crystal that really has none.", "A U can give moments to a compound with one d electron that really has none, as it does the metal SrVO₃, and VO₂, whose ions really pair."], "caution": "The crystal's structure or ground state is in some doubt; see the notes after the results.", "structure": {"cell": {"a": 8.242, "b": 8.125, "c": 8.25, "beta": 90.02}, "sites": [["Ba", "4e", 0, 0.5062, 0.25], ["Sr", "4e", 0, 0.0084, 0.25], ["In", "4c", 0.25, 0.25, 0], ["W", "4d", 0.25, 0.25, 0.5], ["O", "8f", 0.008, 0.2249, 0.5339], ["O", "8f", 0.2151, 0.2422, 0.2578], ["O", "8f", 0.2324, 0.4841, 0.4989]], "relaxed_in": "r²SCAN+U (U = 3 eV on W)", "starting_structure": "a calculated one from the Alexandria database"}, "values": {"filled_shells": {"Ba 5p": {"electrons_per_atom": 5.9, "centre_eV": -12.52, "lower_mark_eV": -12.7, "upper_mark_eV": -11.1}, "In 5s": {"electrons_per_atom": 0.5, "centre_eV": -7.7, "lower_mark_eV": -8.3, "upper_mark_eV": -5.2}, "In 5p": {"electrons_per_atom": 0.7, "centre_eV": -5.57, "lower_mark_eV": -7.0, "upper_mark_eV": -3.3}, "W 5d": {"electrons_per_atom": 3.2, "centre_eV": -5.26, "lower_mark_eV": -7.0, "upper_mark_eV": -0.6}, "O 2p": {"electrons_per_atom": 5.1, "centre_eV": -4.09, "lower_mark_eV": -6.5, "upper_mark_eV": -2.6}}, "shares_within_0.3_eV_of_the_valence_band_top_percent": {"W 5d": 50, "O 2p": 41, "Sr 4d": 2, "Ba 5d": 2, "In 5p": 1, "In 5s": 1, "the rest": 3}, "shares_within_0.3_eV_of_the_conduction_band_bottom_percent": {"W 5d": 66, "O 2p": 21, "Ba 5d": 4, "Sr 4d": 2, "In 5p": 1, "the rest": 4}, "shares_of_the_highest_filled_state_percent": {"W 5d": 47, "O 2p": 47, "In 5p": 1, "Sr 4d": 1, "the rest": 3}, "shares_of_the_lowest_empty_state_percent": {"W 5d": 68, "O 2p": 18, "Ba 5d": 6, "Sr 4d": 3, "the rest": 5}}, "ground_state": {"method": "r²SCAN+U", "program": "our DFT code", "energy_above_hull_meV_per_atom": 41, "magnetic_order": "antiferromagnetic"}, "notes_on_the_results": {"notes": ["The highest energy at which Ba 5p holds most of the states is −12.28 eV, and the next band begins 3.80 eV above that.", "The remaining notes are on the crystal's structure and ground state.", "The crystal's relaxation began in space group P-1 with 20 atoms in the primitive cell, and ended within 0.03 Å of the higher symmetry of space group C2/c.", "The electrons with a U may settle in several states, and this is the lowest that a search found in this cell."]}, "run_times": {"this_property": ["Our DFT code, r²SCAN+U single point with density of states, 2 runs (20 atoms, 75 k-points, 700-point k-mesh for the density of states, spin-polarised): 2.7 min each on 16 vCPUs (AMD EPYC).", "Of these, the runs added for the analysis of the shells (methods run: r²SCAN+U) used 43 vCPU-minutes.", "Of these, the runs added for the analysis of the band edges (methods run: r²SCAN+U) used 43 vCPU-minutes.", "A calculation may also rest on runs that weren't added for it."]}}